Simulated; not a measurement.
{"formula": "KNiInCl6", "space_group": "P312", "property": "refractive index and optical absorption", "method": {"name": "r²SCAN+U+rVV10 by independent particles, moved to HSE06's gap, without excitons, local fields, phonons or spin–orbit coupling", "program": "dft", "known_error": "We have no test on magnets, and in our tests on 54 other crystals with direct gaps over 1.2 eV, it missed the refractive index measured below the gap by 3% on average."}, "notes": ["In a magnet one shift for all transitions is crude, and those within an ion's own shell, which colour many such crystals, are missing.", "Spin–orbit coupling, which is left out, may change the gap and this spectrum.", "The onsets share the error of HSE06's gap. In our tests on 44 magnetic insulators of 3d metals, HSE06 missed the measured gap, mostly an edge of absorption, by 0.7 eV on average, and was usually too wide.", "Coordinates of k are in the reciprocal axes of the conventional cell.", "The remaining notes are on the crystal's structure and ground state.", "In our tests on five chlorides and bromides, the gap in r²SCAN with a U was up to 1.5 eV too narrow.", "r²SCAN+U+rVV10 can choose the wrong magnetic order, or give one to a crystal that really has none."], "caution": "The crystal's structure or ground state is in some doubt; see the notes after the results.", "values": {"refractive_index_at_long_wavelengths": 1.73, "electronic_permittivity": 2.98, "refractive_index_at_589_nm": 1.75, "refractive_index_at_589_nm_by_polarisation": {"across c": 1.76, "along c": 1.73}, "birefringence_at_long_wavelengths": 0.026, "birefringence_at_589_nm": 0.03, "abbe_number": 38, "onset_of_direct_absorption_at_1_per_μm_eV": 4.99, "onset_above_band_gap_eV": 0.36, "onset_of_direct_absorption_at_10_per_μm_eV": 5.07, "direct_absorption_at_589_nm_per_μm": 0, "efficiency_of_an_ideal_solar_cell_0.5_μm_thick_by_direct_absorption_percent": 0.0}, "structure": {"cell": {"a": 6.38, "c": 6.803}, "sites": [["K", "1a", 0, 0, 0], ["Ni", "1d", "1/3", "2/3", 0.5], ["In", "1f", "2/3", "1/3", 0.5], ["Cl", "6l", 0.0128, 0.3729, 0.7069]], "relaxed_in": "r²SCAN+U+rVV10 (U = 2.4 eV on Ni)", "starting_structure": "a calculated one from the Alexandria database"}, "ground_state": {"method": "r²SCAN+U+rVV10", "program": "dft", "energy_above_hull_meV_per_atom": 12, "magnetic_order": "ferromagnetic", "kind_of_order_is_decided_in_this_method": false}, "notes_on_the_results": {"notes": ["Every transition is moved up by 1.10 eV, which makes the least direct gap 4.99 eV, as in HSE06. The band gap in HSE06 is 4.63 eV, and without a phonon or the flip of a spin nothing is absorbed between the two.", "The transition across r²SCAN+U+rVV10's least direct gap, at a point near k = (0.57, −0.14, 0.06), is weak: its Kane energy 2|p|²/m is 0.04 eV, as a mean over polarisations (0.04 across c and 0.05 along c). The first transition at that point whose mean Kane energy is 1 eV or more lies 2.03 eV higher. But absorption is strong just above that gap, so the transition across the least direct gap doesn't describe the edge.", "Up to 12 eV, the mean ε₂, smoothed by 0.1 eV, has peaks of 0.78 at 5.2 eV, 1.8 at 6.1 eV, 2.3 at 7.1 eV and 4.6 at 10.6 eV.", "The remaining notes are on the crystal's structure and ground state.", "The magnetic order is undecided, since the lowest states are too close to rank with confidence."]}, "run_times": {"this_property": ["HSE06 single point with band energies (9 atoms, 3×3×3 k-mesh, bands at 7 k-points, spin-polarised): 69 s on 16 vCPUs (Intel Xeon).", "r²SCAN+U+rVV10 single point with independent-particle optics (9 atoms, 192 k-points, 91 bands, k·p interpolation between the k-points, spin-polarised): 2.0 min on 4 vCPUs (Intel Xeon).", "r²SCAN+U+rVV10 single point with independent-particle optics (9 atoms, 192 k-points, 1 k-point for the optics, 27 empty bands, spin-polarised): 2.9 min on 4 vCPUs (Intel Xeon).", "Together these used 38 vCPU-minutes."]}}